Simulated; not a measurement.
{"property": "migration barrier of a dopant or an impurity", "host": "CaF2", "host_structure": "fluorite-type", "guest": "H", "defect": "interstitial H", "charge": 1, "unpaired_electrons": 0, "choice_of_charge": "A rough first look in r²SCAN tried the charges +1 and −1. This one was taken as the lowest of those over part of the gap. It needn't be the stable one at a given Fermi level.", "definition": "The highest point of the lowest path that was found on which the guest can travel without end in at least one direction, counted from the defect's lowest form (a form is a relaxed local minimum), at a fixed charge and spin. As for diffusion in equilibrium, the path needn't pass through that form, though a guest that starts there has to get out of it first. The guest may take a host atom's site while that atom stays beside it (within 3.3 Å for the lowest form, unless the path has a lower one, and about 4.7 Å on the way, or 0.3 Å more in the larger cell). It leaves out the energy to form the defect, and any trapping at others.", "method": "Plane-wave PAW DFT in our DFT code, on the host's r²SCAN lattice, with the supercell fixed and all atoms free. Forms were relaxed from many starts and joined by climbing-image elastic bands, in r²SCAN at 420 eV, in 81 sites with one mean-value k-point. The search then went on from its low forms and hops in 324 sites with the Γ point. In all it took 51 relaxations and 23 bands in r²SCAN. r²SCAN's barrier is from single points on the deciding structures, at 520 eV with one mean-value k-point. HSE06's adds to each of those the change from r²SCAN to HSE06 in the 81-site cell, where both relaxed the forms and the bands. HSE06 had no search of its own. The barrier has no spin polarisation. Single points at 420 eV, with the searches' k-points, then tested the lowest form and the highest saddle against r²SCAN's triplet and, if that lay under 2.5 eV above, against a start with opposite spins. Warnings about magnetism can come from those. A charged cell has a uniform background, and no correction, which would nearly cancel in a barrier. There is no zero-point, thermal, spin–orbit or added dispersion term.", "known_errors": "Against measured barriers of interstitials, r²SCAN missed 13 in covalent semiconductors, mostly silicon, by 0.11 eV on average (at worst 0.75 too low); 5 of H, Li and He in TiO₂, SnO₂ and In₂O₃ by 0.42 eV on average (at worst 1.15 too low); and 10 loosely measured ones, most in nitrides, by 0.43 eV on average (at worst 1.15 too low). HSE06 did about as well. None was of a halogen or in HfO₂, ZrO₂ or Al₂O₃, and a measured barrier can include trapping or be along a harder direction. The search can miss a lower form or path. A second one, with other random starts and twice the effort, moved 3 of 97 barriers by over 0.1 eV. VASP, on the same structures, came within 0.02 eV of 18 r²SCAN barriers of closed-shell defects in hosts with a gap, on average, and 0.11 at worst.", "migration_barrier_eV": {"r2SCAN": 0.5, "HSE06": 0.52}, "r2SCAN_barrier_is_for_travel": "in all three dimensions", "directions": {"about": "These are r²SCAN's as relaxed, and those by extent count from form A. Directions and planes are in the conventional cell, and stand for their equivalents, which together may span more dimensions than one path does. All but the lowest had a lighter search, and so are upper bounds.", "r2SCAN_barriers_by_extent_of_travel_eV": {"in all three dimensions": 0.5}}, "path": {"about": "Structures and energies here are r²SCAN's as relaxed, before the final single points, and energies count from form A. A letter stands for all of a form's copies by symmetry, and a hop may be taken either way. Up to five of the lowest forms are listed, with those on the path. Other atoms than those named may lie well off their sites.", "forms": {"A": {"r2SCAN_energy_eV": 0.0, "is": "H between the sites. Nearest to the guest are 2 F at 1.12 to 1.13 Å."}, "B": {"r2SCAN_energy_eV": 0.65, "is": "H between the sites. Nearest to the guest are 2 F at 1.11 to 1.21 Å."}}, "hops": [{"hop": 1, "between": ["A", "A"], "largest_moves": "H by 1.9 Å", "r2SCAN_energies_along_it_eV": [0.0, 0.07, 0.5, 0.2, 0.03, 0.0], "is_the_highest": true}], "a_sequence_of_hops_that_repeats": [1], "at_the_highest_saddle": "Nearest to the guest are 1 F at 0.96 Å and 2 F at 1.85 Å."}, "r2SCAN_as_relaxed_by_sites_in_the_supercell_eV": {"81": 0.5, "324": 0.5, "81, for the larger cell's form and saddle": 0.5}, "structures": {"about": "The cells are the host's r²SCAN ones. The atoms are those within 4.5 Å of the guest, in Å from it, as r²SCAN relaxed them. The saddle needn't lie beside the lowest form.", "space_group": "Fm-3m (225)", "conventional_cell_ang": [[5.439, 0.0, 0.0], [0.0, 5.439, 0.0], [0.0, 0.0, 5.439]], "supercell_ang": [[0.0, 0.0, 16.316], [16.316, 0.0, 0.0], [0.0, 16.316, 0.0]], "lowest_form": ["H 0.00 0.00 0.00", "F 0.00 0.00 -1.12", "F 0.00 0.00 1.13", "Ca -1.60 -1.60 0.01", "Ca 1.60 1.60 0.01", "F 2.68 0.06 -1.36", "F -0.06 -2.68 -1.36", "F 0.06 2.68 -1.36", "F -2.68 -0.06 -1.36", "F 2.68 0.06 1.37", "F -0.06 -2.68 1.37", "F 0.06 2.68 1.37", "F -2.68 -0.06 1.37", "Ca 1.40 -1.40 -2.74", "Ca -1.40 1.40 -2.74", "Ca 1.40 -1.40 2.75", "Ca -1.40 1.40 2.75", "F 0.00 0.00 -3.95", "F 0.00 0.00 3.95", "F 2.69 -2.69 -1.35", "F -2.69 2.69 -1.35", "F 2.69 -2.69 1.36", "F -2.69 2.69 1.36", "F -2.82 -2.81 -1.38", "F 2.81 2.82 -1.38", "F -2.82 -2.81 1.39", "F 2.81 2.82 1.39", "Ca 4.08 -1.34 0.00", "Ca 1.34 -4.08 0.00", "Ca -1.34 4.08 0.00", "Ca -4.08 1.34 0.00"], "highest_saddle": ["H 0.00 0.00 0.00", "F 0.67 -0.13 -0.67", "F 0.44 -0.24 1.78", "F -1.78 -0.24 -0.44", "Ca -0.96 -1.91 0.96", "F 0.57 2.40 -0.57", "Ca 2.09 1.21 0.85", "Ca -0.85 1.21 -2.09", "F 0.54 -2.89 -0.54", "F -2.20 -0.38 2.20", "F 0.62 2.43 2.15", "F -2.15 2.43 -0.62", "Ca 2.00 -1.72 -2.00", "F 3.26 -0.28 -0.57", "F 0.57 -0.28 -3.26", "Ca -0.81 1.07 3.48", "Ca -3.49 1.07 0.81", "F 0.54 -3.03 2.21", "F -2.21 -3.03 -0.54", "F -2.11 2.40 2.11", "F 3.25 -0.26 2.17", "F -2.17 -0.26 -3.25", "Ca -0.78 3.80 0.78", "F 3.33 2.47 -0.57", "F 0.57 2.47 -3.33", "Ca 1.96 -1.69 3.52", "Ca -3.52 -1.69 -1.96", "F -2.24 -3.14 2.24", "F 3.28 -3.01 -0.59", "F 0.59 -3.01 -3.28"]}, "warnings_in_any_run_including_those_set_aside": {"cutoff_below_recommended": "The cutoff of 420 eV is below the recommended 500 eV.", "lost_moment": "An atom or the cell lost its initial magnetic moment."}, "run_times": ["a first look at one charge, with several r²SCAN relaxations side by side, in our DFT code (82 atoms): 94 s on 16 vCPUs (AMD EPYC).", "a stretch of the search, which is many r²SCAN relaxations and elastic bands, in our DFT code, 2 runs (82 to 325 atoms): 1,643 to 2,136 s each on 16 vCPUs (AMD EPYC).", "r²SCAN single point, in our DFT code, 2 runs (82 atoms): 16 to 19 s each on 16 vCPUs (AMD EPYC).", "r²SCAN single point, at the higher cutoff and on the finer mesh, in our DFT code, 2 runs (325 atoms): 182 to 193 s each on 16 vCPUs (AMD EPYC).", "relaxations in r²SCAN and then in HSE06, in our DFT code (82 atoms): 70 s on 16 vCPUs (AMD EPYC).", "elastic bands in r²SCAN and then in HSE06, with their ends' relaxations, in our DFT code (82 atoms): 265 s on 16 vCPUs (AMD EPYC).", "HSE06 single point, in our DFT code (82 atoms): 68 s on 16 vCPUs (AMD EPYC).", "r²SCAN single points that test a closed shell against spin-polarised states, in our DFT code, 3 runs (82 to 325 atoms): 51 to 431 s each on 16 vCPUs (AMD EPYC)."]}